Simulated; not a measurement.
{"formula": "Y2Co2Ag", "space_group": "P4/mbm", "property": "Bader charges", "method": {"name": "r²SCAN, with Bader's analysis of the density", "program": "our DFT code", "known_error": "In our tests on over 100 crystals, our DFT code's and VASP's mean charges of an element differed by 0.01 e in the median, and by about 0.3 e at most, in perchlorates, where our DFT code's match a calculation with all the electrons."}, "notes": ["A Bader charge is not an oxidation state: in a salt it's usually smaller, and in an alloy it also counts how the atoms share the space.", "Our own script averages the atoms' charges, and gives any maximum of the density on a bond between two like atoms of a non-metal or metalloid to those atoms.", "Electrons between the atoms, as in an electride, count as an atom's unless the density has a maximum there.", "The remaining notes are on the crystal's structure and ground state.", "r²SCAN puts the magnetic metals Cr, Fe and Co too low in energy beside many of their compounds, so one that has been made can seem unstable, most of all where that element is among its competing phases.", "r²SCAN can give a metal moments that are too large, or that the real one lacks, and can choose the wrong order."], "values": {"mean_charges_e": {"Y": 1.57, "Co": -1.09, "Ag": -0.95}, "mean_basin_volumes_Å3": {"Y": 15.8, "Co": 20.5, "Ag": 26.2}}, "structure": {"cell": {"a": 7.298, "c": 3.71}, "sites": [["Y", "4g", 0.1819, 0.6819, 0], ["Co", "4h", 0.3901, 0.8901, 0.5], ["Ag", "2b", 0, 0, 0.5]], "relaxed_in": "r²SCAN", "starting_structure": "a calculated one from the Alexandria database"}, "ground_state": {"method": "r²SCAN", "program": "our DFT code", "energy_above_hull_meV_per_atom": 135, "magnetic_order": "ferromagnetic"}, "run_times": {"this_property": ["Our DFT code, r²SCAN single point with Bader charges (10 atoms, 512 k-points, spin-polarised): 32 s on 16 vCPUs (Intel Xeon)."]}}